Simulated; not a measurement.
{"formula": "Cu2HgGeSeS3", "space_group": "Cm", "property": "Pockels effect", "method": {"name": "r²SCAN perturbation theory for χ⁽²⁾, the Raman tensors, the Born charges and the vibrations at Γ, in a clamped cell at 0 K and at low optical frequency", "program": "The DFT code, with our own scripts for combining those by Veithen, Gonze and Ghosez's formula", "known_error": "The error of these figures isn't known, since our tests against measurement counted no such run."}, "notes": ["Copper's filled 3d levels lie too high in r²SCAN, which often makes the gap far too narrow, so the electrons' response may be several times too large.", "The values leave out spin–orbit coupling.", "The remaining notes are on the crystal's structure and ground state.", "r²SCAN puts Cu's and Ag's filled d levels too high, so such a compound's gap is typically 0.6 to 1.1 eV too narrow, and can close."], "caution": "Some of these results are doubtful; see the notes after them.", "structure": {"cell": {"a": 7.894, "b": 7.877, "c": 6.596, "beta": 126.21}, "sites": [["Cu", "4b", 0, 0.2351, 0], ["Hg", "2a", 0.4911, 0, 0.4839], ["Ge", "2a", 0.9815, 0, 0.4806], ["Se", "2a", 0.3548, 0, 0.7649], ["S", "2a", 0.8938, 0, 0.7505], ["S", "4b", 0.3546, 0.2751, 0.2156]], "relaxed_in": "r²SCAN", "starting_structure": "a calculated one from the Open Quantum Materials Database"}, "values": {"largest_r_pm_per_V": null, "largest_n3r_pm_per_V": null, "largest_n3r_over_the_permittivity_along_the_field_pm_per_V": null}, "ground_state": {"method": "r²SCAN", "program": "dft", "energy_above_hull_meV_per_atom": 24, "magnetic_order": "none"}, "notes_on_the_results": {"notes": ["This run failed a check, so its figures are only in these notes, as calculated, and aren't given as values. In r²SCAN the gap is only 0.23 eV, under our limit of 0.3 eV, below which a response of third order may be far off. In r²SCAN the least direct gap is only 0.24 eV, under our limit of 0.7 eV, below which a response of third order depends strongly on the gap, and may not be converged. In r²SCAN the least direct gap is only 0.24 eV, under our limit of 0.3 eV, below which the response to a field may not be converged.", "The electrons' response keeps r²SCAN's own gap, which is about 0.2 eV on its k-mesh, though a mesh can miss the band edges. The cell is clamped, as above its acoustic resonances, so the part that a piezoelectric strain adds is left out.", "r in pm/V, with its electrons' and its ions' parts in brackets, and x along a, y along b and z normal to both: r₅₁ = −11.7 (−10.7, −1.02), r₁₃ = −11.0 (−11.1, +0.12), r₃₃ = +10.8 (+8.01, +2.80), r₁₁ = −7.66 (−6.93, −0.73), r₂₃ = +5.43 (+1.47, +3.96), r₄₂ = +4.80 (+1.42, +3.38), and the other independent entries are smaller.", "The largest coefficient for any polarisation of the light and direction of the field is 16.7 pm/V, for light polarised at θ = 63° from z and φ = 0° from x, and a field at θ = 68° from z and φ = 0° from x. The clamped permittivity along that field is 17.1.", "Of that coefficient, taken as positive, the electrons give +15.6 pm/V and the ions +1.03. The ions' largest parts come from the vibrations at 44 cm⁻¹ (+1.82 pm/V, with its kinetic energy 45% on Hg, 37% on Cu and 13% on S), 131 cm⁻¹ (−1.05 pm/V, with 63% on Cu and 16% on Se) and 247 cm⁻¹ (+0.90 pm/V, with 51% on S and 35% on Se).", "The electrons' refractive index n at low frequency is 3.368 for light polarised along b; 3.398 at θ = 54° from z and φ = 180° from x; 3.499 at θ = 36° from z and φ = 0° from x (x lies along a, and z is normal to a and b). A field E changes the refractive index n by −n³rE/2.", "The product n³r reaches 702 pm/V, for about the same light and field as r.", "The ratio of n³r to the clamped permittivity along the field reaches 41.1 pm/V, for about the same light and field as r."]}, "run_times": {"this_property": ["r²SCAN DFPT Raman tensors and χ⁽²⁾ with their ground state (8 atoms, 4×4×4 k-mesh, 1,859-point k-mesh for the density and further k-points of its own for the field's response): 30 min on 16 vCPUs (Intel Xeon).", "r²SCAN DFPT Γ-point phonons, permittivity and Born charges with their ground state (8 atoms, 245 k-points, 11×11×11 k-mesh for the density and further k-points of its own for the field's response): 3.6 min on 16 vCPUs (AMD EPYC).", "Together these used 8.9 vCPU-hours."]}}